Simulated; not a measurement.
{"formula": "Nb3Rh", "space_group": "Pm-3n", "property": "vacancy", "of": {"defect": "Nb vacancy", "charge": 0}, "method": {"name": "r²SCAN supercell, relaxed in a fixed cell", "program": "dft", "known_error": "In 25 pure metals the vacancy's energy was 0.3 eV from the measured one on average and up to 1.1 eV off; no alloy or metallic compound was checked, and of magnetic compounds only two oxides, whose O vacancies were 0.3 and 0.9 eV too high."}, "notes": ["It is in a supercell of 64 atoms that repeats every 10.3 Å.", "In the compound the chemical potential of Nb is at most its element's, and wherever it is lower, the vacancy costs less by as much."], "structure": {"cell": {"a": 5.149}, "sites": [["Nb", "6c", 0.25, 0, 0.5], ["Rh", "2a", 0, 0, 0]], "relaxed_in": "r²SCAN", "starting_structure": "a measured one from the Crystallography Open Database"}, "values": {"formation_energy_with_its_atom_put_in_its_element_eV": 3.06, "the_same_with_no_atom_moved_eV": 3.25, "element_as": "bcc Nb (space group Im-3m)", "change_of_net_moment_muB": 0.0}, "ground_state": {"method": "r²SCAN", "program": "dft", "energy_above_hull_meV_per_atom": 0, "magnetic_order": "none"}, "notes_on_the_results": {"notes": ["Relaxing moves the nearest atoms: 2 Nb by 0.11 Å inwards on average; 4 Rh by 0.04 Å outwards on average.", "A learned potential (PET-OMat) gave DFT its first guess, and found no other low minimum by pushing the atoms around this vacancy."]}, "run_times": {"this_property": ["The learned potential PET-OMat, relaxations of a supercell with a vacancy (63 atoms, 1 defect position): 23 s on 16 vCPUs (Intel Xeon).", "r²SCAN relaxation in a fixed cell, 2 runs (3×3×3 k-mesh): 2.3 min (64 atoms, 3 steps) and 5.5 min (63 atoms, 6 steps) on 16 vCPUs (AMD EPYC).", "r²SCAN single point, 4 runs (63 atoms): from 43 s (3×3×3 k-mesh) to 7.2 min (3×3×3 k-mesh, spin-polarised) on 16 vCPUs, summing to 15 min.", "r²SCAN single point, 2 runs (8 atoms): 6 s (6×6×6 k-mesh) and 11 s (1,024 k-points) on 4 vCPUs.", "Together these used 6.1 vCPU-hours.", "Its runs, timed or not, include those on the perfect crystal, but not any shared ones behind its element's energy."]}}